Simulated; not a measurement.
{"formula": "Cu2MgO4", "space_group": "Cmcm", "property": "altermagnetism and spin splitting", "method": {"name": "r²SCAN", "program": "dft", "known_error": "Its classing of a given order agreed with a second analysis for all 137 antiferromagnets in our tests, so it is as sure as the calculated order and structure."}, "notes": ["In the calculated order, spins are opposed in all of the Cu–Cu pairs at 2.85 Å and in none at 2.87 Å. The real crystal's pattern can be another.", "The remaining notes are on the crystal's structure and ground state.", "r²SCAN can choose the wrong magnetic order, or give one to a crystal that really has none."], "caution": "The crystal's structure or ground state is in some doubt; see the notes after the results.", "structure": {"cell": {"a": 2.868, "b": 9.418, "c": 9.474}, "sites": [["Cu", "8f", 0, 0.3665, 0.0708], ["Mg", "4c", 0, 0.1084, 0.25], ["O", "4a", 0, 0, 0], ["O", "4c", 0, 0.46, 0.25], ["O", "8f", 0, 0.2742, 0.6141]], "relaxed_in": "r²SCAN", "starting_structure": "a calculated one from the Materials Project"}, "values": {"is_altermagnet": false, "largest_spin_moment_within_a_sphere_μB": 0.87, "best_other_order_less_best_altermagnet_meV_per_magnetic_atom": -180}, "ground_state": {"method": "r²SCAN", "program": "dft", "energy_above_hull_meV_per_atom": 74, "magnetic_order": "antiferromagnetic"}, "notes_on_the_results": {"notes": ["It isn't an altermagnet, since a translation takes one spin's atoms to the other's, which makes the two spins' bands the same at every k-point. Of the orders that were searched, the best altermagnet lies 180 meV per Cu higher. That compares the best order of each sort on the structure and k-points of the search's rougher runs, and so leaves out what each gains by relaxing.", "The remaining notes are on the crystal's structure and ground state.", "Another structure of this formula, one from the Materials Project in space group I4_1/a, lies 63 meV per atom below the crystal.", "Without a U, the gap in r²SCAN of a compound with moments on an open d shell can be several times too narrow."]}}